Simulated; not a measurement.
{"formula": "CuInS2", "space_group": "P-4m2", "property": "electric field gradients and quadrupole couplings", "method": {"name": "r²SCAN", "program": "dft", "known_error": "In our tests on 74 crystals, 83 quadrupole couplings of various elements lay typically 10% from the measured ones, and within 25% four times in five, though small ones can be far off."}, "notes": ["The gradients are for atoms at rest. Vzz is the tensor's principal value of largest size. A coupling is the size of eQVzz/h, for the isotope's tabulated quadrupole moment Q (Stone, IAEA, INDC(NDS)-0833, 2021).", "Spin–orbit coupling is left out, which can move the gradients at and beside In. In our tests it moved some heavy elements' by next to nothing, and Bi's in Bi₂Se₃ by over half.", "The remaining notes are on the crystal's structure and ground state.", "r²SCAN puts Cu's and Ag's filled d levels too high, so such a compound's gap is typically 0.6 to 1.1 eV too narrow, and can close."], "values": {"sites": {"Cu": {"Vzz_1e21_V_per_m2": -0.39, "asymmetry": 0.0, "Vzz_axis": "along c", "isotope": "63Cu", "quadrupole_coupling_size_MHz": 2.09, "highest_NQR_line_MHz": 1.05}, "In": {"Vzz_1e21_V_per_m2": -0.36, "asymmetry": 0.0, "isotope": "115In", "quadrupole_coupling_size_MHz": 6.67, "highest_NQR_line_MHz": 1.11}, "S": {"Vzz_1e21_V_per_m2": -6.35, "asymmetry": 0.56, "isotope": "33S", "quadrupole_coupling_size_MHz": 10.7, "highest_NQR_line_MHz": 5.6}}}, "structure": {"cell": {"a": 3.932, "c": 5.489}, "sites": [["Cu", "1a", 0, 0, 0], ["In", "1c", 0.5, 0.5, 0.5], ["S", "2g", 0, 0.5, 0.222]], "relaxed_in": "r²SCAN", "starting_structure": "a calculated one from the Open Quantum Materials Database"}, "ground_state": {"method": "r²SCAN", "program": "dft", "energy_above_hull_meV_per_atom": 0, "magnetic_order": "none"}, "notes_on_the_results": {"notes": ["By Löwdin's projections, Cu's d orbitals hold 9.81 electrons, and dxy + dx²−y² − (dxz + dyz)/2 − dz² is −0.03, with z along the axis of Vzz. These counts move charge from anions to cations, so they compare only between sites with like neighbours, and to about 0.03 electron. A positive imbalance makes Vzz more positive, but uneven p orbitals, which aren't counted, often outweigh it."]}, "run_times": {"this_property": ["r²SCAN single point with electric field gradients (4 atoms, 490 k-points): 5 s on 4 vCPUs (AMD EPYC).", "r²SCAN single point (4 atoms, 490 k-points): 5 s on 4 vCPUs (AMD EPYC).", "Together these used 40 vCPU-seconds."]}}